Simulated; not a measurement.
{"formula": "PdAu", "space_group": "P2/m", "property": "electric field gradients and quadrupole couplings", "method": {"name": "r²SCAN", "program": "our DFT code", "known_error": "These runs use's own PAW data, which differ from the ground state's."}, "notes": ["The gradients are for atoms at rest. Vzz is the tensor's principal value of largest size. A coupling is the size of eQVzz/h, for the isotope's tabulated quadrupole moment Q (Stone, IAEA, INDC(NDS)-0833, 2021). A site's number counts its element's sites in the structure's order.", "Spin–orbit coupling is left out, which can move the gradients at and beside Au. In our tests it moved some heavy elements' by next to nothing, and Bi's in Bi₂Se₃ by over half."], "caution": "Some of these results are doubtful; see the notes after them.", "values": {"sites": {"Pd1": {"Vzz_1e21_V_per_m2": -1.53, "asymmetry": 0.64, "isotope": "105Pd", "quadrupole_coupling_size_MHz": 24.4, "highest_NQR_line_MHz": 6.85}, "Pd2": {"Vzz_1e21_V_per_m2": 1.62, "asymmetry": 0.5, "isotope": "105Pd", "quadrupole_coupling_size_MHz": 25.8, "highest_NQR_line_MHz": 7.42}, "Au1": {"Vzz_1e21_V_per_m2": 0.91, "asymmetry": 0.14, "Vzz_axis": "towards a neighbouring Au", "isotope": "197Au", "quadrupole_coupling_size_MHz": 12.0, "highest_NQR_line_MHz": 6.03}, "Au2": {"Vzz_1e21_V_per_m2": 0.91, "asymmetry": 0.48, "Vzz_axis": "at 88° to its shortest bond (to Pd)", "isotope": "197Au", "quadrupole_coupling_size_MHz": 12.1, "highest_NQR_line_MHz": 6.28}}}, "structure": {"cell": {"a": 4.879, "b": 2.83, "c": 7.26, "beta": 103.97}, "sites": [["Pd", "1a", 0, 0, 0], ["Pd", "2m", 0.2323, 0, 0.6673], ["Au", "1e", 0.5, 0.5, 0], ["Au", "2n", 0.2644, 0.5, 0.3332]], "relaxed_in": "r²SCAN", "starting_structure": "a calculated one from the Open Quantum Materials Database"}, "ground_state": {"method": "r²SCAN", "program": "our DFT code", "energy_above_hull_meV_per_atom": 24, "magnetic_order": "none"}, "notes_on_the_results": {"notes": ["At Au1, a coarser mesh of k-points changes the gradient by 7%.", "At Au2, a coarser mesh of k-points changes the gradient by 10%.", "By Löwdin's projections in our DFT code, Au1's d orbitals hold 9.74 electrons, and dxy + dx²−y² − (dxz + dyz)/2 − dz² is −0.02, with z along the axis of Vzz; Au2's d orbitals hold 9.74 electrons, and dxy + dx²−y² − (dxz + dyz)/2 − dz² is −0.01, with z along the axis of Vzz. These counts move charge from anions to cations, so they compare only between sites with like neighbours, and to about 0.03 electron. A positive imbalance makes Vzz more positive, but uneven p orbitals, which aren't counted, often outweigh it.", "The gradient at Pd1 and Pd2 is what is left of large parts that cancel. In our repeats of gradients over 0.3 × 10²¹ V/m² that passed our other checks, our DFT code's and VASP's sizes differed by over a quarter at 3 of 36 sites of Pd.", "The gradient at Au1 and Au2 is less sure than the known error says. Those of linear gold(I) were 11 to 38% too small, and those of square-planar gold(III) up to 1.9 mm/s off, most of all where the measured one is near zero.", "At Pd1 and Pd2, a coarser mesh of k-points may change the gradient by up to a quarter, or by 0.04 × 10²¹ V/m² where it is small.", "The remaining notes are on the crystal's structure and ground state.", "The crystal lies 24 meV per atom above another structure of this formula, one from our own calculations in space group I4_1/amd."]}, "run_times": {"this_property": ["Our DFT code, r²SCAN single point with electric field gradients (6 atoms, 4,080 k-points): 22 s on 16 vCPUs (Intel Xeon).", "Our DFT code, r²SCAN single point with electric field gradients on a coarser k-mesh as a check (6 atoms, 1,848 k-points): 36 s on 4 vCPUs (Intel Xeon).", "Our DFT code, r²SCAN single point (6 atoms, 840 k-points): 54 s on 4 vCPUs (Intel Xeon).", "Together these used 12 vCPU-minutes."]}}